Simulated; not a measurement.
{"formula": "Pd9Cu2Bi", "space_group": "P4/mmm", "property": "electric field gradients and quadrupole couplings", "method": {"name": "r²SCAN", "program": "dft", "known_error": "In our tests on 74 crystals, 83 quadrupole couplings of various elements lay typically 10% from the measured ones, and within 25% four times in five, though small ones can be far off."}, "notes": ["Spin–orbit coupling is left out, which can move the gradients at and beside Bi. In our tests it moved some heavy elements' by next to nothing, and Bi's in Bi₂Se₃ by over half."], "caution": "Some of these results are doubtful; see the notes after them.", "values": {"sites": null}, "structure": {"cell": {"a": 4.001, "c": 11.368}, "sites": [["Pd", "1a", 0, 0, 0], ["Pd", "2e", 0, 0.5, 0.5], ["Pd", "2g", 0, 0, 0.3419], ["Pd", "4i", 0, 0.5, 0.1826], ["Cu", "2h", 0.5, 0.5, 0.3439], ["Bi", "1c", 0.5, 0.5, 0]], "relaxed_in": "r²SCAN", "starting_structure": "a calculated one from the Alexandria database"}, "ground_state": {"method": "r²SCAN", "program": "dft", "energy_above_hull_meV_per_atom": 33, "magnetic_order": "none"}, "notes_on_the_results": {"notes": ["The gradients are for atoms at rest. Vzz is the tensor's principal value of largest size, in 10²¹ V/m², and η its asymmetry. C_Q is the size of eQVzz/h, for ²⁰⁹Bi, which has spin 9/2 and Q = −422 mb (arXiv:2503.19488). A site's number counts its element's sites in the structure's order. None is given as a value, since a gradient at Bi didn't settle.", "The gradient at Bi didn't settle, since its Vzz of about −0.32 changes by 0.29 on a coarser mesh of k-points.", "Vzz at other sites: Pd1 −7.65, Pd2 −3.38, Pd3 +1.88, Pd4 −4.21, Cu −0.03.", "At another element's site that isn't called unsure, a coarser mesh of k-points may change the gradient by up to a quarter, or by 0.04 × 10²¹ V/m² where it is small."]}, "run_times": {"this_property": ["r²SCAN single point with electric field gradients (12 atoms, 968 k-points, 800 eV cutoff): 34 s on 16 vCPUs (AMD EPYC).", "r²SCAN single point with electric field gradients (12 atoms, 432 k-points, 800 eV cutoff): 58 s on 4 vCPUs (AMD EPYC).", "Together these used 13 vCPU-minutes."]}}